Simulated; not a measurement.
{"formula": "C3H6Br2Cu2N6", "space_group": "P2_1/m", "property": "one free layer's structure and bands, and the energy to peel it off the crystal", "method": {"name": "r²SCAN+rVV10, with HSE06 for the gap that is marked so", "program": "dft", "known_error": "In our tests its exfoliation energies lay within the wide scatter of measurements for three crystals and 35% under the one measurement for a fourth, the gaps of 11 monolayers were on average a fifth narrower than tunnelling spectra give on a substrate (which itself narrows them), and the ionisation energies of three dichalcogenides were within 0.15 eV of the usual values on a substrate, so that with the narrow gaps their affinities came out 0.4 to 0.6 eV too large, while wide-gap BN's ionisation energy was 1.5 eV too small. Those tests were all without HSE06."}, "notes": ["The layers touch through hydrogen atoms and may be held by hydrogen bonds, which hold none of the crystals in our tests.", "The layer's values leave out spin–orbit coupling.", "The shortest contact between the crystal's layers is H–Br.", "The layer was relaxed with about 14 Å of vacuum between its images, keeping its symmetry, and wasn't tested for distortions or unstable vibrations. Its cell is converged to about 0.3% by its stress, with any steps made between relaxations in fixed cells.", "The space group and the ground state are the bulk crystal's, as are the sizes of the errors in the later notes, though their warnings about the method hold for the layer too.", "The remaining notes are on the crystal's structure and ground state.", "r²SCAN binds monovalent Cu in halides too weakly against divalent Cu and the metal, by 0.3 to 0.5 eV for each Cu atom in our tests against measurement. So it makes the real CuCl, CuBr and CuI unstable, and halides with less Cu too stable.", "r²SCAN+rVV10 puts Cu's and Ag's filled d levels too high, so such a compound's gap is typically 0.6 to 1.1 eV too narrow, and can close."], "caution": "Some of these results are doubtful; see the notes after them.", "structure": {"free_layer": {"layer_group_in_its_standard_setting": "p2_1/m11", "cell": {"a": 3.732, "b": 16.025, "gamma": 90.0}, "columns": ["element", "x", "y", "height_Å"], "atoms": [["Cu", 0.1753, 0.5676, -0.198], ["Cu", 0.1753, 0.9324, -0.198], ["Cu", 0.8247, 0.0676, 0.198], ["Cu", 0.8247, 0.4324, 0.198], ["C", 0.9167, 0.6797, -2.332], ["C", 0.9167, 0.8203, -2.332], ["C", 0.1735, 0.75, -0.594], ["C", 0.8265, 0.25, 0.594], ["C", 0.0833, 0.1797, 2.332], ["C", 0.0833, 0.3203, 2.332], ["N", 0.8361, 0.608, -2.954], ["N", 0.8361, 0.892, -2.954], ["N", 0.8208, 0.75, -2.942], ["N", 0.0928, 0.6753, -1.147], ["N", 0.0928, 0.8247, -1.147], ["N", 0.6619, 0.25, -0.587], ["N", 0.3381, 0.75, 0.587], ["N", 0.9073, 0.1753, 1.147], ["N", 0.9073, 0.3247, 1.147], ["N", 0.1792, 0.25, 2.942], ["N", 0.1639, 0.108, 2.954], ["N", 0.1639, 0.392, 2.954], ["H", 0.6601, 0.6117, -3.714], ["H", 0.6601, 0.8883, -3.714], ["H", 0.8525, 0.5536, -2.446], ["H", 0.8525, 0.9464, -2.446], ["H", 0.5733, 0.1953, -0.973], ["H", 0.5733, 0.3047, -0.973], ["H", 0.4267, 0.6953, 0.973], ["H", 0.4267, 0.8047, 0.973], ["H", 0.1475, 0.0536, 2.446], ["H", 0.1475, 0.4464, 2.446], ["H", 0.3399, 0.1117, 3.714], ["H", 0.3399, 0.3883, 3.714], ["Br", 0.3203, 0.0583, -1.521], ["Br", 0.3203, 0.4417, -1.521], ["Br", 0.6797, 0.5583, 1.521], ["Br", 0.6797, 0.9417, 1.521]], "relaxed_in": "r²SCAN+rVV10"}, "bulk_crystal": {"cell": {"a": 3.742, "b": 16.17, "c": 7.446, "beta": 99.51}, "sites": [["Cu", "4f", 0.1691, 0.0692, 0.0273], ["C", "2e", 0.1841, 0.25, 0.0767], ["C", "4f", 0.0186, 0.1803, 0.3173], ["N", "2e", 0.2871, 0.25, 0.9137], ["N", "2e", 0.96, 0.25, 0.4031], ["N", "4f", 0.0386, 0.6094, 0.6006], ["N", "4f", 0.1321, 0.1761, 0.1532], ["H", "4f", 0.0354, 0.5553, 0.6679], ["H", "4f", 0.1546, 0.6114, 0.4875], ["H", "4f", 0.3473, 0.196, 0.8571], ["Br", "4f", 0.398, 0.5559, 0.2039]], "relaxed_in": "r²SCAN+rVV10", "starting_structure": "a measured one from the Crystallography Open Database"}}, "values": {"exfoliation_energy_meV_per_Å2": 15.2, "exfoliation_energy_meV_per_atom": 24, "layer_band_gap_eV": 2.88, "layer_gap_is_direct": true, "layer_valence_top_at": "Γ", "layer_conduction_bottom_at": "Γ", "layer_band_gap_hse06_eV": 4.06, "layer_ionisation_energy_eV": 4.36, "layer_electron_affinity_eV": 1.47, "layer_magnetic_order": "none", "layer_thickness_between_outermost_nuclei_Å": 7.43, "layer_strain_when_freed_percent": {"least": -0.9, "greatest": -0.3}, "layer_spacing_in_the_crystal_Å": 7.34, "shortest_contact_between_layers_Å": 2.59}, "ground_state": {"method": "r²SCAN+rVV10", "program": "dft", "energy_above_hull_meV_per_atom": 50, "magnetic_order": "none"}, "notes_on_the_results": {"notes": ["Where the edges lie is less sure than the gap, since other valleys may come close.", "In HSE06, by the DFT code, at the same positions and without spin–orbit coupling, the layer's gap is 4.06 eV, direct or nearly so. The crystal's gap in HSE06 is 4.07 eV.", "The lowest empty level lies so near the vacuum's that it may be a diffuse state, which spreads out from the layer's faces. Its depth, and so the gap and the affinity, can depend much on the functional."]}, "run_times": {"this_property": ["r²SCAN+rVV10 single point, 10 runs (38 atoms): from 10 s to 17 s (both of those: 48 k-points) on 16 vCPUs (AMD EPYC), summing to 2.3 min.", "r²SCAN+rVV10 relaxation in a fixed cell, 6 runs (38 atoms): from 21 s (12 k-points, cell with vacuum, 5 steps) to 36 s (12 k-points, cell with vacuum, 8 steps) on 16 vCPUs (AMD EPYC), summing to 2.8 min.", "r²SCAN+rVV10 single point with band energies, 2 runs (38 atoms, 12 k-points, cell with vacuum): 20 s (bands at 10 k-points) and 29 s (bands at 33 k-points) on 16 vCPUs.", "HSE06 single point with band energies (38 atoms, 5 k-points, bands at 3 k-points, cell with vacuum): 41 s on 32 vCPUs (AMD EPYC).", "HSE06 single point (38 atoms, 24 k-points): 26 s on 32 vCPUs (AMD EPYC).", "Together these used 2.2 vCPU-hours."]}}